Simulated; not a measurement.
{"material": "amorphous SiO₂/largely crystalline HfO₂ with an oxide layer of 75% P and 25% Dy", "family": "dipole layers between amorphous silica and largely crystalline hafnia", "design": {"dopant": "Dy", "codopant": "P", "share": 75}, "added_cations_1e14_per_cm2": {"Dy": 1.81, "P": 5.44}, "method": "Learned potentials made this structure. NEP89 quenched the two films, and PET-MAD relaxed them, and then, with every mass set to 25 u, melted the middle of the stack at 5000 K, held it at 3200 K for 4.5 ps, cooled it to 1400 K in 9 ps and then to 100 K, and relaxed it. r²SCAN in our DFT code at 500 eV (PAW, Γ point, dipole correction) then relaxed it for up to 12 steps, towards 0.12 eV/Å. Atoms tagged 0 stayed where the potentials put them, and those tagged 2 moved as one body. The undoped stacks' and crystalline oxides' values were calculated beforehand in our DFT code, with the same PAW files. A threshold shift is the vacuum step of a blank, which is the same stack with a layer of HfO₂, less this stack's. The learned potential is poor for open 4f shells, so it melted Y in place of Dy, and only the DFT relaxation tells the two apart. There Dy is trivalent, with its 4f electrons held in the core, so their levels are left out of the gap. In trials with P alone, no chain of bonds joined the silica to the hafnia in 3 of 16 cells. The shift of such a cell is that of two separate faces with the oxide between them, and not of a bonded gate stack.", "check_against_measurements": "This method missed its check: for six elements, differences between mean shifts were 0.32 V off, where 0.25 was allowed and predicting no change gives 0.44. That supports a large change's direction, and not its size. The other quantities are unchecked. Measured with Dy alone, in other stacks: about −0.25 V from a 1 nm cap, of which an unknown share reached the interface (Van Elshocht et al., Journal of Vacuum Science and Technology B 27, 209, 2009). No measured shift was compared for P.", "limits": "There is no silicon channel, gate metal or fixed charge, and the layer was put at the interface by hand. The potentials have no explicit long-range electrostatics. PET-MAD's energies favour large dipoles more than r²SCAN's do, so it probably exaggerates differences between layers. The slab's free faces can set its gap. The melt's height is fixed by an assumed volume for each oxide, which the added thickness mostly repeats.", "note": "This is one small glass. Its step scatters from glass to glass by 0.6 to 1.2 V, depending on the layer, so only the mean of many is a prediction. A state's shares are as our DFT code divides it among the atoms, and another division would give other shares.", "caution": "Some of these results are doubtful; see the notes after them.", "zero_of_the_shifts": "The blank only adds HfO₂ to HfO₂, which should shift nothing, yet its vacuum step lies 0.26 ± 0.05 V from that of the stack with no layer, for an unknown cause. So the zero of these shifts is unsure by about that much, and those from the blank were mostly more negative than the measured ones.", "threshold_shift_of_all_cells_V": {"mean": -0.463, "standard_error": 0.103, "cells": 126, "mean_from_the_stack_with_no_layer": -0.189}, "r2SCAN": {"vacuum_step_hafnia_less_silica_eV": -0.693, "slab_gap_eV": 4.358, "highest_filled_state_shares": {"O": 0.93, "Si": 0.0, "Hf": 0.07, "P": 0.0, "Dy": 0.0}, "lowest_empty_state_shares": {"O": 0.39, "Si": 0.0, "Hf": 0.61, "P": 0.0, "Dy": 0.0}, "threshold_shift_V": -1.306, "largest_force_left_eV_per_angstrom": 0.281, "dopants": {"Dy": {"effective_coordination_number": 5.69, "oxygen_bond_angstrom": 2.28, "share_of_its_oxygens_on_Si": 0.0, "share_of_its_oxygens_on_Hf": 0.33}, "P": {"effective_coordination_number": 3.94, "oxygen_bond_angstrom": 1.536, "share_of_its_oxygens_on_Si": 0.17, "share_of_its_oxygens_on_Hf": 0.5}}, "Si_O_Si_bridges": 46, "oxygens_on_one_Si": 4, "O_O_bonds": 0}, "HSE06_on_that_structure": {"vacuum_step_hafnia_less_silica_eV": -0.754, "slab_gap_eV": 5.408}, "structure_from_the_learned_potentials": {"cell_angstrom": [10.5, 10.5, 30.0], "elements": "O O O O Si O O Si O O O Si O O Si O O Si O O O O O O O O O O Si O Si O Si O O Si O Si O O O O Si O Si O O Si O O Si Si Si O O Si O O O O O Si Si O Si Si O Si Si Si O O O O O O O O O O O Hf Hf O Hf Hf O O O O O O O O O O O O O Hf O Hf O Hf O O O Hf O O O O Hf O O O O O Hf O Hf O Hf Hf Hf Hf Hf Hf Hf Hf O O O Hf Hf O O Hf O O O Hf O Hf O O O O O P O O P P O O O Dy P O P Dy O O O O O O O P", "tags": "10111101010011110011001101001001100010001001010101010111000000010100100111211111222121211122212122222212121112221111221211211111212212222222111211111111111111111111111111", "positions_angstrom": [[0.996, 2.07, 9.624], [8.316, 8.392, 5.372], [4.136, 6.037, 11.841], [1.345, 0.946, 11.912], [1.291, 2.403, 11.178], [8.304, 4.766, 11.903], [6.318, 6.711, 5.193], [4.041, 3.499, 10.25], [1.421, 1.264, 5.447], [6.461, 0.781, 10.304], [6.534, 1.057, 5.872], [5.37, 5.598, 5.885], [4.021, 0.038, 10.452], [4.104, 4.798, 9.329], [8.746, 8.905, 11.428], [0.138, 3.291, 11.894], [9.181, 1.003, 5.514], [1.27, 0.757, 8.744], [7.914, 10.067, 12.161], [8.297, 2.128, 11.668], [0.269, 9.429, 5.648], [5.67, 9.144, 5.68], [8.342, 7.477, 12.057], [3.992, 7.256, 9.46], [2.613, 5.385, 7.488], [6.434, 6.393, 10.612], [7.86, 4.992, 8.05], [8.038, 2.604, 7.23], [4.944, 7.016, 10.8], [3.978, 0.631, 5.648], [2.709, 4.539, 6.104], [9.054, 6.21, 9.935], [3.962, 9.622, 11.79], [3.137, 3.019, 6.401], [5.168, 0.045, 7.946], [8.206, 8.943, 8.272], [1.261, 9.967, 9.7], [0.126, 0.5, 6.031], [1.202, 4.577, 5.512], [2.591, 0.856, 7.817], [2.663, 3.235, 11.058], [9.595, 8.329, 7.694], [6.825, 8.054, 5.955], [5.036, 8.438, 11.574], [2.78, 1.459, 6.316], [4.571, 2.284, 9.332], [8.992, 4.563, 5.71], [7.972, 6.186, 11.171], [10.44, 6.802, 5.72], [5.032, 3.736, 11.544], [10.389, 5.257, 6.192], [1.184, 9.924, 11.332], [3.793, 6.082, 8.329], [10.309, 9.191, 11.695], [9.278, 3.602, 9.751], [7.231, 0.945, 11.723], [3.939, 5.173, 5.216], [8.042, 10.459, 7.707], [7.034, 8.044, 7.584], [0.086, 0.824, 7.643], [4.993, 6.322, 7.286], [9.786, 8.22, 6.078], [7.77, 4.099, 6.7], [8.278, 8.955, 9.869], [9.235, 4.966, 8.919], [5.074, 0.748, 9.432], [6.305, 4.276, 6.042], [5.329, 0.082, 6.323], [9.113, 3.47, 11.355], [7.97, 1.132, 6.595], [10.423, 5.112, 7.827], [2.447, 9.083, 11.907], [4.529, 4.926, 18.979], [9.959, 3.55, 21.187], [5.727, 7.027, 24.752], [7.386, 5.523, 20.14], [4.853, 7.114, 21.079], [7.018, 0.16, 20.7], [4.465, 10.488, 21.093], [5.008, 9.421, 18.685], [8.489, 1.776, 22.99], [1.769, 8.772, 24.379], [4.356, 0.024, 23.279], [6.845, 2.936, 19.399], [9.603, 3.526, 23.279], [5.549, 5.285, 20.586], [5.767, 5.27, 22.796], [2.09, 4.936, 18.127], [7.407, 8.349, 19.799], [6.68, 0.928, 18.136], [8.168, 7.022, 24.805], [2.917, 0.023, 24.803], [3.24, 5.274, 22.991], [4.719, 3.467, 21.161], [0.476, 7.025, 24.751], [2.025, 3.649, 20.814], [5.727, 3.523, 24.754], [0.519, 8.772, 22.794], [2.917, 3.523, 24.807], [1.768, 5.273, 24.379], [8.168, 0.023, 24.803], [7.021, 8.772, 24.38], [2.768, 0.134, 16.959], [1.769, 1.771, 24.379], [1.372, 2.33, 18.715], [0.517, 5.274, 22.792], [9.826, 10.438, 21.125], [0.933, 8.688, 20.58], [9.797, 6.914, 21.177], [3.24, 1.775, 22.99], [8.491, 8.773, 22.99], [8.488, 5.274, 22.989], [8.668, 6.802, 19.512], [8.394, 7.571, 15.255], [1.844, 6.918, 20.943], [2.227, 8.681, 19.068], [8.168, 3.525, 24.806], [5.767, 1.765, 22.797], [3.127, 10.368, 18.987], [0.517, 1.764, 22.795], [3.173, 3.519, 19.231], [9.492, 1.495, 19.177], [7.02, 1.772, 24.381], [5.702, 8.906, 20.643], [6.249, 9.665, 17.042], [0.816, 5.286, 20.82], [0.446, 1.835, 20.613], [8.58, 10.196, 19.464], [4.354, 3.525, 23.283], [5.652, 1.683, 20.604], [2.917, 7.023, 24.804], [5.768, 8.771, 22.796], [1.79, 0.215, 20.505], [9.606, 0.024, 23.278], [7.02, 5.273, 24.381], [3.24, 8.773, 22.989], [0.477, 3.525, 24.748], [4.355, 7.025, 23.28], [5.727, 0.024, 24.752], [0.476, 0.024, 24.751], [4.158, 1.758, 19.195], [10.331, 2.184, 17.415], [0.091, 4.13, 16.86], [9.605, 7.024, 23.277], [8.164, 9.592, 17.418], [1.105, 9.481, 15.358], [8.285, 2.641, 17.211], [0.272, 0.029, 17.402], [6.003, 5.084, 13.366], [7.473, 6.828, 16.211], [10.349, 5.516, 18.944], [5.832, 3.022, 17.074], [4.696, 4.819, 12.659], [0.704, 5.311, 17.605], [6.237, 7.725, 16.568], [9.937, 8.58, 19.137], [0.687, 6.586, 16.818], [5.328, 4.129, 15.296], [5.25, 0.806, 14.065], [4.628, 2.028, 14.641], [6.943, 2.452, 17.927], [9.985, 8.413, 16.659], [3.682, 4.426, 13.703], [6.945, 5.465, 15.861], [1.028, 1.577, 15.775], [5.867, 10.42, 15.159], [4.289, 10.416, 13.196], [6.306, 1.306, 13.026], [8.361, 6.723, 17.501], [1.377, 0.153, 16.271]]}, "structure_after_r2SCAN": {"cell_angstrom": [10.5, 10.5, 30.0], "elements": "O O O O Si O O Si O O O Si O O Si O O Si O O O O O O O O O O Si O Si O Si O O Si O Si O O O O Si O Si O O Si O O Si Si Si O O Si O O O O O Si Si O Si Si O Si Si Si O O O O O O O O O O O Hf Hf O Hf Hf O O O O O O O O O O O O O Hf O Hf O Hf O O O Hf O O O O Hf O O O O O Hf O Hf O Hf Hf Hf Hf Hf Hf Hf Hf O O O Hf Hf O O Hf O O O Hf O Hf O O O O O P O O P P O O O Dy P O P Dy O O O O O O O P", "tags": "10111101010011110011001101001001100010001001010101010111000000010100100111211111222121211122212122222212121112221111221211211111212212222222111211111111111111111111111111", "positions_angstrom": [[1.016, 2.069, 9.625], [8.316, 8.392, 5.372], [4.081, 6.02, 11.822], [1.316, 0.907, 11.894], [1.324, 2.377, 11.184], [8.305, 4.737, 11.884], [6.318, 6.711, 5.193], [4.087, 3.49, 10.245], [1.421, 1.264, 5.447], [6.544, 0.747, 10.225], [6.534, 1.057, 5.872], [5.37, 5.598, 5.885], [4.069, 0.046, 10.443], [4.095, 4.786, 9.315], [8.76, 8.865, 11.418], [0.184, 3.3, 11.88], [9.181, 1.003, 5.514], [1.27, 0.757, 8.744], [7.981, 10.067, 12.142], [8.365, 2.098, 11.62], [0.269, 9.429, 5.648], [5.67, 9.144, 5.68], [8.302, 7.459, 12.047], [3.983, 7.254, 9.457], [2.613, 5.385, 7.488], [6.409, 6.369, 10.602], [7.86, 4.992, 8.05], [8.038, 2.604, 7.23], [4.923, 7.004, 10.808], [3.978, 0.631, 5.648], [2.709, 4.539, 6.104], [9.034, 6.203, 9.936], [3.97, 9.621, 11.774], [3.137, 3.019, 6.401], [5.168, 0.045, 7.946], [8.206, 8.943, 8.272], [1.252, 9.955, 9.677], [0.126, 0.5, 6.031], [1.202, 4.577, 5.512], [2.591, 0.856, 7.817], [2.731, 3.155, 11.068], [9.595, 8.329, 7.694], [6.825, 8.054, 5.955], [5.042, 8.427, 11.575], [2.78, 1.459, 6.316], [4.648, 2.293, 9.322], [8.992, 4.563, 5.71], [7.944, 6.16, 11.171], [10.44, 6.802, 5.72], [5.102, 3.784, 11.505], [10.389, 5.257, 6.192], [1.186, 9.885, 11.309], [3.793, 6.082, 8.329], [10.335, 9.102, 11.665], [9.313, 3.603, 9.74], [7.29, 0.924, 11.655], [3.939, 5.173, 5.216], [8.042, 10.459, 7.707], [7.034, 8.044, 7.584], [0.086, 0.824, 7.643], [4.993, 6.322, 7.286], [9.786, 8.22, 6.078], [7.77, 4.099, 6.7], [8.285, 8.938, 9.863], [9.235, 4.966, 8.919], [5.12, 0.75, 9.426], [6.305, 4.276, 6.042], [5.329, 0.082, 6.323], [9.155, 3.462, 11.345], [7.97, 1.132, 6.595], [10.423, 5.112, 7.827], [2.465, 9.06, 11.85], [4.873, 4.415, 18.617], [10.42, 2.956, 20.785], [6.178, 6.415, 24.36], [7.802, 4.858, 19.612], [5.311, 6.506, 20.688], [7.405, -0.419, 20.144], [4.89, 9.853, 20.678], [5.479, 8.791, 18.276], [8.941, 1.164, 22.598], [2.221, 8.161, 23.986], [4.807, -0.588, 22.887], [7.252, 2.205, 19.005], [10.054, 2.914, 22.887], [5.982, 4.681, 20.188], [6.219, 4.658, 22.404], [2.582, 4.268, 17.414], [7.928, 7.703, 19.546], [6.713, 0.548, 17.314], [8.62, 6.41, 24.413], [3.368, -0.589, 24.411], [3.692, 4.662, 22.599], [5.188, 2.882, 20.786], [0.927, 6.414, 24.358], [2.514, 3.138, 20.361], [6.178, 2.911, 24.362], [0.97, 8.16, 22.402], [3.368, 2.911, 24.414], [2.22, 4.661, 23.986], [8.619, -0.589, 24.411], [7.473, 8.16, 23.988], [3.163, -0.369, 16.638], [2.221, 1.159, 23.987], [1.692, 1.832, 18.332], [0.969, 4.662, 22.4], [10.28, 9.816, 20.745], [1.381, 8.084, 20.184], [10.237, 6.288, 20.764], [3.691, 1.163, 22.598], [8.943, 8.161, 22.598], [8.94, 4.662, 22.596], [9.115, 6.154, 19.087], [8.927, 7.099, 14.85], [2.311, 6.336, 20.586], [2.68, 8.069, 18.681], [8.619, 2.913, 24.414], [6.219, 1.153, 22.405], [3.591, 9.753, 18.631], [0.968, 1.153, 22.402], [3.553, 2.952, 18.736], [9.881, 0.886, 18.799], [7.471, 1.16, 23.989], [6.163, 8.282, 20.23], [6.608, 9.172, 16.608], [1.268, 4.716, 20.445], [0.848, 1.235, 20.202], [9.057, 9.548, 19.107], [4.806, 2.913, 22.891], [6.024, 1.093, 20.229], [3.368, 6.411, 24.412], [6.219, 8.159, 22.404], [2.216, -0.369, 20.084], [10.057, -0.588, 22.885], [7.471, 4.661, 23.989], [3.691, 8.162, 22.597], [0.928, 2.913, 24.356], [4.806, 6.413, 22.888], [6.179, -0.587, 24.36], [0.927, -0.588, 24.358], [4.515, 1.191, 18.828], [10.67, 1.636, 17.027], [0.388, 3.584, 16.44], [10.057, 6.412, 22.885], [8.503, 9.123, 17.109], [1.555, 8.961, 15.009], [8.644, 2.04, 16.816], [0.666, -0.51, 17.032], [5.991, 5.227, 13.321], [7.956, 6.341, 15.745], [10.919, 4.968, 18.509], [6.303, 2.929, 16.821], [4.711, 4.828, 12.638], [1.151, 4.727, 17.1], [6.686, 7.217, 16.008], [10.405, 7.954, 18.708], [1.114, 6.021, 16.343], [5.495, 4.091, 15.251], [5.364, 0.688, 13.993], [4.877, 1.871, 14.743], [7.262, 1.972, 17.47], [10.441, 7.88, 16.308], [3.775, 4.287, 13.676], [7.513, 4.952, 15.392], [1.427, 1.051, 15.421], [6.054, 10.094, 14.798], [4.241, 10.46, 13.153], [6.281, 1.286, 12.871], [8.778, 6.271, 17.094], [1.788, -0.362, 15.922]]}, "notes_on_the_results": {"known_limit": "Where our DFT code holds a lanthanide's 4f shell in the core, it uses pslibrary's PAW files with an added f projector. That projector was set by agreement with VASP, so a repeat in VASP isn't wholly independent. "}, "run_times": ["melt and quench of 2 cells with the learned potential PET-MAD, 64 runs (170 atoms): 3,767 to 6,128 s each on 4 vCPUs (AMD EPYC).", "r²SCAN relaxation in our DFT code, 128 runs (170 atoms): 126 to 942 s each on 16 vCPUs (AMD EPYC, Intel Xeon).", "HSE06 single point in our DFT code, 4 runs (170 atoms): 458 to 932 s each on 16 vCPUs (AMD EPYC, Intel Xeon)."]}